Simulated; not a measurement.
{"formula": "ScTiAg", "space_group": "Cmcm", "property": "orbital make-up of the electronic states", "method": {"name": "r²SCAN, with Löwdin's projections of the states", "program": "our DFT code", "known_error": "In our tests on 61 crystals, our DFT code and VASP agreed within 0.05 eV on a centre and 1 point on a share nine times in ten, but another choice of orbitals often changes a share by 10 to 60% of itself, and typically moves a centre by 0.1 eV, or by 0.3 for an early metal's d and 0.7 for a metal's p."}, "notes": ["Our DFT code projects the states on free atoms' orbitals, made orthogonal by Löwdin's method, and our own script averages over energy, so counts and shares are approximate.", "A shell's centre is the mean energy of the middle 80% of its filled states, over all its element's atoms, and its marks are the means around their 10% and 90% points. Its count includes its share of the bonds, so a formally empty shell has one too.", "Energies are from the Fermi level, and states are counted down to −12 eV, or −17 for Sc 3d and Ti 3d. A shell may have gaps between its marks, so its centre is a mean and needn't be a level. Weight in a distant band can pull a mark far out, and the centre too.", "Densities of states are of both spins, and are converged to about 5%, except beside narrow peaks and in dips. Those at the Fermi level are averaged over about 0.1 eV, so beside a steep edge they take in its tail.", "The rest of the states lies in shells that aren't named, such as most elements' outer s, or in no orbital, as between the atoms. Most metals' empty p shells aren't projected on, so their neighbours' counts and shares take in part of that weight.", "The d shell of Sc is wide enough to take in part of the neighbours' states, so its weight in the filled states and at the Fermi level can be too high."], "structure": {"cell": {"a": 3.121, "b": 15.381, "c": 4.744}, "sites": [["Sc", "4c", 0, 0.102, 0.25], ["Ti", "4c", 0, 0.7732, 0.25], ["Ag", "4c", 0, 0.4358, 0.25]], "relaxed_in": "r²SCAN", "starting_structure": "a calculated one from the Alexandria database"}, "values": {"filled_shells": {"Sc 3d": {"electrons_per_atom": 1.9, "centre_eV": -1.44, "lower_mark_eV": -4.9, "upper_mark_eV": -0.2}, "Ti 3d": {"electrons_per_atom": 2.9, "centre_eV": -0.98, "lower_mark_eV": -2.4, "upper_mark_eV": -0.2}, "Ag 4d": {"electrons_per_atom": 9.7, "centre_eV": -5.38, "lower_mark_eV": -5.9, "upper_mark_eV": -4.6}}, "states_at_the_fermi_level_per_eV_per_atom": 0.8, "mean_states_per_eV_per_atom_in_ranges_from_the_fermi_level": {"−1.5 to 0 eV": 0.97, "−0.3 to 0 eV": 1.06, "0 to 0.3 eV": 0.79, "0 to 1.5 eV": 1.29}, "shares_at_the_fermi_level_percent": {"Ti 3d": 41, "Sc 3d": 37, "Ag 4d": 3, "the rest": 18}, "states_at_the_fermi_level_per_eV_per_atom_of_its_element": {"Sc 3d": 0.9, "Ti 3d": 0.99, "Ag 4d": 0.067}}, "ground_state": {"method": "r²SCAN", "program": "our DFT code", "energy_above_hull_meV_per_atom": 105, "magnetic_order": "none"}, "notes_on_the_results": {"notes": ["Within 1.5 eV of the Fermi level the density of states, per eV and atom and averaged over about 0.1 eV, is highest (2.28) at +1.25 eV. It stays above half of that from +0.48 to +1.48 eV. Within 1.5 eV of the Fermi level it is lowest (0.55) at the lower end of that range."]}, "run_times": {"this_property": ["Our DFT code, r²SCAN single point with density of states (6 atoms, 1,152 k-points, 6,174-point k-mesh for the density of states): 39 s on 16 vCPUs (Intel Xeon)."]}}